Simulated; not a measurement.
{"formula": "Ag2V2O7", "space_group": "Fdd2", "property": "altermagnetism and spin splitting", "method": {"name": "r²SCAN", "program": "dft", "known_error": "Its classing of a given order agreed with a second analysis for all 137 antiferromagnets in our tests, and r²SCAN overstated the largest splitting by 40% in the one metal that we set against photoemission (Yang et al., arXiv:2405.12575)."}, "notes": ["The remaining notes are on the crystal's structure and ground state.", "r²SCAN can choose the wrong magnetic order, or give one to a crystal that really has none."], "caution": "The crystal's structure or ground state is in some doubt; see the notes after the results.", "structure": {"cell": {"a": 8.463, "b": 22.087, "c": 6.755}, "sites": [["Ag", "16b", 0.0976, 0.0774, 0], ["V", "16b", 0.1024, 0.3008, 0.7327], ["O", "8a", 0, 0, 0.4033], ["O", "16b", 0.0623, 0.2386, 0.2782], ["O", "16b", 0.0732, 0.3518, 0.537], ["O", "16b", 0.0822, 0.0853, 0.6882]], "relaxed_in": "r²SCAN", "starting_structure": "a guess, made by putting other elements into another crystal's structure, and relaxing or resizing it with learned potentials"}, "values": {"is_altermagnet": true, "largest_spin_moment_within_a_sphere_μB": 0.39, "wave_type": "d", "mean_splitting_in_the_top_1_eV_of_filled_states_eV": 0.008, "mean_splitting_in_the_bottom_1_eV_of_empty_states_eV": 0.01, "largest_splitting_in_those_filled_states_eV": 0.06, "is_clearly_below_other_sorts_of_order": true, "best_other_order_less_best_altermagnet_meV_per_magnetic_atom": 6.7}, "ground_state": {"method": "r²SCAN", "program": "dft", "energy_above_hull_meV_per_atom": 63, "magnetic_order": "antiferromagnetic"}, "notes_on_the_results": {"notes": ["In the calculated order, spins are opposed in all of the Ag–Ag pairs at 3.43 Å and in all at 3.80 Å. The real crystal's pattern can be another.", "It is an altermagnet, of d-wave type. No translation or inversion takes one spin's atoms to the other's, but a twofold rotation does. So the two spins' bands are split, with a sign that changes across two surfaces through Γ. Of the orders that were searched, the best that isn't an altermagnet lies 6.7 meV per Ag higher. That compares the best order of each sort on the structure and k-points of the search's rougher runs, and so leaves out what each gains by relaxing. An order that alternates from cell to cell is no altermagnet. For each of the 4 distinct ways to double the cell, the one that is most like this order was also run, with no atom moved from this order's own relaxed structure. The lowest of those, which alternates across the (010) planes, lies 10 meV per Ag higher. The energy that is given for the best other order counts the lowest of the doubled cells too.", "The splittings leave out spin–orbit coupling, and are between each band and the same band of the other spin at its k-point. A mean splitting is over a mesh of 251 k-points that is skewed to keep off the planes where symmetry allows no splitting. The largest splitting found in the top 1 eV of the filled states is 0.060 eV, between −0.17 and −0.11 eV from the valence top, at a point near k = (1, 0.5, 0.17). Bands are paired in order of energy, which understates a splitting where they cross. Here k is in the reciprocal axes of the conventional cell.", "The remaining notes are on the crystal's structure and ground state.", "Another structure of this formula, one built by analogy with a form of Cu₂V₂O₇, in space group C2/c, lies 9 meV per atom below the crystal.", "Without a U, the gap in r²SCAN of a compound with moments on an open d shell can be several times too narrow."]}, "run_times": {"this_property": ["r²SCAN single point with band energies (22 atoms, 135 k-points, bands at 125 k-points, spin-polarised): 86 s on 16 vCPUs (Intel Xeon).", "r²SCAN single point, 5 runs (spin-polarised): from 23 s (22 atoms, 72 k-points) to 92 s (44 atoms, 36 k-points) on 16 vCPUs, summing to 4.6 min.", "Together these used 96 vCPU-minutes."]}}